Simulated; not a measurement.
{"formula": "CuPt2RhO6", "space_group": "Cmmm", "property": "a calculation that gave no result", "of": {"calculation": "the phonons' Boltzmann equation", "settings": {"functional": "r2SCAN", "temperature": 300, "grain": 100}}, "method": {"name": "the phonons' Boltzmann equation, for the crystal as relaxed in r²SCAN", "program": "dft"}, "notes": ["The remaining notes are on the crystal's structure and ground state.", "r²SCAN binds monovalent Cu in oxides too weakly against divalent Cu and the metal, by about 0.1 eV for each Cu atom in our test against measurement. So it makes Cu₂O unstable against CuO and Cu, though the real one is stable.", "Without a U, r²SCAN can turn an insulating oxide or halide with moments into a metal.", "The magnetic orders were compared without spin–orbit coupling, which is strong on Rh, and can change which is lowest.", "r²SCAN can give a metal moments that are too large, or that the real one lacks, and can choose the wrong order."], "structure": {"cell": {"a": 7.119, "b": 10.036, "c": 3.106}, "sites": [["Cu", "2a", 0, 0, 0], ["Pt", "4f", 0.25, 0.25, 0.5], ["Rh", "2b", 0.5, 0, 0], ["O", "4j", 0, 0.1443, 0.5], ["O", "8p", 0.2002, 0.3701, 0]], "relaxed_in": "r²SCAN", "starting_structure": "a calculated one from the Open Quantum Materials Database"}, "ground_state": {"method": "r²SCAN", "program": "dft", "energy_above_hull_meV_per_atom": 81, "magnetic_order": "ferromagnetic"}, "notes_on_the_results": {"notes": ["The conductivity isn't settled, since in 18 of the 64 pairs of displaced supercells the electrons settled with other magnetic moments than the crystal's at rest. The supercells have other k-points and another smearing than the ground state, which can change a metal's moments too."]}, "run_times": {"this_calculation": ["Drawing of randomly displaced supercells: 2 s on 4 vCPUs (AMD EPYC).", "r²SCAN single point, 132 runs (spin-polarised): from 32 s (30 atoms, 48 k-points) to 4.6 min (50 atoms, 80 k-points) on 16 vCPUs, summing to 3.5 h.", "Together these used 55 vCPU-hours."]}}